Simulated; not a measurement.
{"formula": "NbMoNi14", "space_group": "P4/mmm", "property": "magnetocrystalline anisotropy and orbital moments", "method": {"name": "r²SCAN with spin–orbit coupling, in the projected form, by second variation, summed by tetrahedra, without the spins' canting", "program": "dft", "known_error": "On 20 ferromagnetic metals in our tests, given their measured structures and orders, it had the measured easy direction for 16 and the anisotropy constant within a factor of two for 10, but another order can reverse its sign. r²SCAN has no unique form for spins that can tilt. On 60 random magnets with small cells, in the DFT code but with smearing, older PAW data and coarser k-meshes, the spin–orbit part in its multicollinear form, which we trust less, differed from the projected form's by a median of 21%, and had the other sign for 6."}, "notes": ["The anisotropy is for 0 K, and includes the dipolar energy. We haven't tested the orbital moments against measurements.", "An element's sites are numbered as they come in the structure.", "The remaining notes are on the crystal's structure and ground state.", "r²SCAN can give a metal moments that are too large, or that the real one lacks, and can choose the wrong order."], "caution": "Some of these results are doubtful; see the notes after them.", "values": {"anisotropy_constant_MJ_per_m3": 0.21, "anisotropy_energy_meV_per_magnetic_atom": 0.059, "easy_axis": "c", "direction_is_clear_of_the_k_point_error": false, "spin_magnetisation_T": 0.27, "orbital_moments_μB": {"spins along c": {"Nb": -0.003, "Mo": -0.003, "Ni1": 0.084, "Ni2": 0.091, "Ni3": 0.036, "Ni4": 0.001, "Ni5": 0.017}, "spins along a": {"Nb": -0.001, "Mo": -0.001, "Ni1": 0.076, "Ni2": 0.087, "Ni3": 0.044, "Ni4": 0.003, "Ni5": 0.013}}}, "structure": {"cell": {"a": 5.051, "c": 6.997}, "sites": [["Nb", "1a", 0, 0, 0], ["Mo", "1c", 0.5, 0.5, 0], ["Ni", "1b", 0, 0, 0.5], ["Ni", "1d", 0.5, 0.5, 0.5], ["Ni", "2e", 0, 0.5, 0.5], ["Ni", "2f", 0, 0.5, 0], ["Ni", "8r", 0.252, 0.252, 0.2563]], "relaxed_in": "r²SCAN", "starting_structure": "a calculated one from the Alexandria database"}, "ground_state": {"method": "r²SCAN", "program": "dft", "energy_above_hull_meV_per_atom": 43, "magnetic_order": "ferromagnetic", "kind_of_order_is_decided_in_this_method": false}, "notes_on_the_results": {"notes": ["Spin–orbit coupling is added to the collinear state by second variation. In r²SCAN the spin moments within atomic spheres are Nb −0.08, Mo −0.05, Ni1 0.77, Ni2 0.83, Ni3 0.66, Ni5 0.22 μB.", "The easy axis comes out as c. Spins at right angles to it, along a, cost 0.059 meV per magnetic atom more, so K = 0.211 MJ/m³, to within about 0.110 from the k-points and how they are summed. K is too near its error, so which direction is easier isn't settled.", "In meV per magnetic atom, the energy along a less that along c is made of +0.0042 from spin–orbit coupling in second variation with smearing, +0.0611 from removing the smearing and −0.0065 from the dipolar fields between the atoms (without a sample's shape). Half the change in each element's spin–orbit energy is Nb +0.0087, Mo −0.0054, Ni +0.0044. That splits what two elements cause together equally between them, and would add up to the first part if second order were exact. Here the shares add up to +0.0076, which is far from it, so they are at best a rough guide to which element causes the anisotropy.", "Orbital moments are means over a site's atoms, projected on orthogonalised (Löwdin) atomic orbitals, in second variation, and positive where parallel to the atom's spin.", "The anisotropy field 2|K|/M would be 2.00 T and the hardness 1.94, but no field, magnetic hardness or energy product is given as a value, since K's sign isn't settled.", "The dipolar part is summed over the spin density of the run without spin–orbit coupling. It leaves out each atom's field on itself, taking an atom to be all the points that lie nearest to it.", "In its projected form, r²SCAN sees the spin density only along the direction that is being tested, so a tilt of the spins away from that direction has no exchange field. Symmetry lets the spins cant when they lie along some of these directions. The projected form leaves out the energy of that canting, which can exceed the whole anisotropy, and reverse its sign.", "By the DFT code's own check, second variation's spin–orbit part may be off even in sign, through terms of higher order in the coupling or too coarse a k-mesh.", "By the DFT code's own check, the state without spin–orbit coupling may be unstable. No lower one was sought, and it could have another anisotropy.", "The finest k-mesh has 5,832 points. The directions' energies are summed on it by tetrahedra, which have no smearing but converge more slowly with the k-mesh. The density, the spin and orbital moments and the elements' shares have a Gaussian smearing of 0.1 eV. The PAW data and the cutoff, of 528 eV, are the defaults of the DFT code.", "The remaining notes are on the crystal's structure and ground state.", "The magnetic order is undecided, since the lowest states are too close to rank with confidence."]}, "run_times": {"this_property": ["r²SCAN single point (16 atoms, 216 k-points, spin-polarised): 33 s on 8 vCPUs (Intel Xeon).", "NumPy and SciPy, dipolar sum over the spin density: 8 s on 8 vCPUs (Intel Xeon).", "r²SCAN single point with force-theorem magnetic anisotropy, continued from the converged state, 2 runs (16 atoms, 216 k-points, spin-polarised): 4.5 min (1,728-point k-mesh for the non-self-consistent bands) and 11 min (5,832-point k-mesh for the non-self-consistent bands) on 8 vCPUs (Intel Xeon).", "Together these used 2.1 vCPU-hours."]}}